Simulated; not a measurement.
{"formula": "BN", "space_group": "F-43m", "property": "the optical frequencies, with the atoms that move in each", "method": {"name": "lattice dynamics at Γ, starting from the crystal as relaxed in r²SCANh", "program": "our DFT code", "run_in": "r²SCANh", "as_run": ["Our DFT code calculated the vibrations at Γ by perturbation theory in r²SCANh, for the relaxed crystal."], "in_general": "The harmonic frequencies at the zone centre of the primitive cell are calculated in the ground state's own method and magnetic order, for a metal or an insulator. They leave out the longitudinal shift, anharmonicity and the rest of the zone, so they can't show that a crystal is stable. Against 15 or more crystals' measurements, r²SCAN's and HSE06's highest frequency was typically 2 or 3% off, more if soft. Our DFT code gives the force constants, or VASP the forces on displaced atoms, from which our own scripts take them. The scripts impose the crystal's symmetry and the acoustic sum rule, and find the modes."}, "notes": ["Our DFT code calculated the vibrations at Γ by perturbation theory in r²SCANh, for the relaxed crystal."], "structure": {"cell": {"a": 3.602}, "sites": [["B", "4a", 0, 0, 0], ["N", "4c", 0.25, 0.25, 0.25]], "relaxed_in": "r²SCANh", "starting_structure": "a measured one from the Crystallography Open Database"}, "values": {"lowest_optical_vibration_at_Γ_in_cm⁻¹": 1061, "highest_vibration_at_Γ_without_the_longitudinal_shift_in_cm⁻¹": 1061}, "notes_on_the_results": {"notes": ["Optical vibrations at Γ in cm⁻¹: 1061 (×3). Its kinetic energy is 56% B and 44% N. In a polar crystal these are the transverse frequencies.", "Each element's frequency in cm⁻¹, if one of its atoms moved in every primitive cell, all in step, with the other atoms held, as a root mean square over sites and directions: B 797 and N 700. That leaves out the forces between an atom and its own copies, the nearest 2.5 Å away, so an atom that moved alone could be far faster. The root mean square of all the frequencies at Γ, with the three acoustic ones as zero, is 750 cm⁻¹."]}, "run_times": {"this_calculation": ["Our DFT code, r²SCANh DFPT Γ-point phonons with their ground state (2 atoms, 9×9×9 k-mesh): 24 s on 16 vCPUs (Intel Xeon)."]}}